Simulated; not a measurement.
{"formula": "ZrFeIn5", "space_group": "P4/mmm", "property": "magnetic moments under pressure", "method": {"name": "r²SCAN, from cells of slightly less and more volume with the shape and atoms relaxed, at 0 K", "program": "dft", "known_error": "In our tests of r²SCAN on three strongly magnetic metals, the net moment's fall with pressure was within 12% of the measured one in two of them, but three times too small in YFe₂, and in 29 crystals whose d ln m/d ln V was 1 or more, another meta-GGA found no magnetic order in half, and typically differed by a factor of two in the rest."}, "notes": ["The remaining notes are on the crystal's structure and ground state.", "r²SCAN puts the magnetic metals Cr, Fe and Co too low in energy beside many of their compounds, so one that has been made can seem unstable, most of all where that element is among its competing phases.", "r²SCAN can give a metal moments that are too large, or that the real one lacks, and can choose the wrong order."], "values": {"log_moment_slope_with_log_volume": 1.1, "hydrostatic_bulk_modulus_GPa": 79.4}, "structure": {"cell": {"a": 4.492, "c": 7.445}, "sites": [["Zr", "1a", 0, 0, 0], ["Fe", "1b", 0, 0, 0.5], ["In", "1c", 0.5, 0.5, 0], ["In", "4i", 0, 0.5, 0.2991]], "relaxed_in": "r²SCAN", "starting_structure": "a guess, made by putting other elements into a known structure and scaling its cell"}, "ground_state": {"method": "r²SCAN", "program": "dft", "energy_above_hull_meV_per_atom": 86, "magnetic_order": "antiferromagnetic"}, "notes_on_the_results": {"notes": ["With 2% less and more volume (steps of 0.02 in ln V), and the shape and atoms relaxed, in the same magnetic order, the pressure changes by +1.67 and −1.51 GPa, which is a bulk modulus of 79.4 GPa. Each 1% of volume changes a by 0.36% and c by 0.28%.", "The integral of the spin density's size, which is 0.44 μB per atom, changes by −2.22% when squeezed and by +2.18% when stretched, so d ln m/d ln V is 1.10."]}, "run_times": {"this_property": ["r²SCAN relaxation in a fixed cell, 5 runs (14 atoms, 288 k-points, spin-polarised): from 21 s (2 steps) to 31 s (3 steps) on 16 vCPUs (AMD EPYC), summing to 2.1 min."]}}